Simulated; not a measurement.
{"formula": "Cs3NaRe6(CN)6S8", "space_group": "Pmna", "property": "Bader charges", "method": {"name": "r²SCAN, with Bader's analysis of the density", "program": "our DFT code", "known_error": "In our tests on over 100 crystals, our DFT code's and VASP's mean charges of an element differed by 0.01 e in the median, and by about 0.3 e at most, in perchlorates, where our DFT code's match a calculation with all the electrons."}, "notes": ["A Bader charge is not an oxidation state: in a salt it's usually smaller, and in an alloy it also counts how the atoms share the space.", "Our own script averages the atoms' charges, and gives any maximum of the density on a bond between two like atoms of a non-metal or metalloid to those atoms.", "The values leave out spin–orbit coupling.", "The remaining notes are on the crystal's structure and ground state.", "The gap in r²SCAN is typically 20 to 30% too narrow, by our tests.", "With spin–orbit coupling a gap in r²SCAN is usually too narrow, so it needn't be nearer the real one than the gap without."], "caution": "The crystal's structure or ground state is in some doubt; see the notes after the results.", "values": {"mean_charges_e": {"Cs": 0.9, "Na": 0.91, "Re": 1.03, "C": 0.72, "N": -1.46, "S": -0.68}, "mean_basin_volumes_Å3": {"Cs": 39.5, "Na": 9.9, "Re": 13.3, "C": 12.5, "N": 24.2, "S": 29.0}}, "structure": {"cell": {"a": 11.295, "b": 8.891, "c": 13.512}, "sites": [["Cs", "2a", 0, 0, 0], ["Cs", "4g", 0.25, 0.4286, 0.25], ["Na", "2d", 0, 0.5, 0], ["Re", "4h", 0, 0.0759, 0.373], ["Re", "8i", 0.1153, 0.1362, 0.5348], ["C", "4h", 0, 0.1851, 0.2348], ["C", "8i", 0.2444, 0.2823, 0.9336], ["N", "4h", 0, 0.2611, 0.1643], ["N", "8i", 0.1607, 0.3569, 0.9228], ["S", "4h", 0, 0.1837, 0.6827], ["S", "4h", 0, 0.3224, 0.4478], ["S", "8i", 0.2127, 0.0686, 0.3818]], "relaxed_in": "r²SCAN", "starting_structure": "a calculated one from the Open Quantum Materials Database"}, "ground_state": {"method": "r²SCAN", "program": "our DFT code", "energy_above_hull_meV_per_atom": 22, "magnetic_order": "none"}, "notes_on_the_results": {"notes": ["The basins leave out 3% of the cell, where the density is under 0.001 electrons per bohr³.", "The remaining notes are on the crystal's structure and ground state.", "The ground state's band edges weren't searched for again with spin–orbit coupling, so its gap with that may be too wide."]}, "run_times": {"this_property": ["Our DFT code, r²SCAN single point with Bader charges (60 atoms, 36 k-points): 65 s on 16 vCPUs (AMD EPYC)."]}}